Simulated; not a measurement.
{"formula": "Li2AcPuO6", "space_group": "R-3", "property": "band gap", "method": {"name": "HSE06, without phonons or spin–orbit coupling", "program": "dft", "known_error": "We have no test on such magnets, and in our tests on four magnetic dioxides of actinides HSE06 missed the measured gap by 0.3 eV on average."}, "notes": ["Whether the gap is direct is judged in the zone of the magnetic cell, which is twice as large as the crystal's primitive cell and folds its bands.", "Spin–orbit coupling, which is left out, splits a partly filled f shell, and may change this gap markedly.", "The remaining notes are on the crystal's structure and ground state.", "A partly filled 5f shell has several states in r²SCAN, and a calculation can end in one that is up to 0.1 eV per atom above the lowest, with another gap and another ranking of the magnetic orders.", "r²SCAN puts the filled 5f levels of plutonium too high and the empty ones too low, so the real gap may be much wider than r²SCAN's, as it was by 1.5 to 2 eV in our tests of three dioxides.", "r²SCAN can choose the wrong magnetic order, or give one to a crystal that really has none."], "caution": "The crystal's structure or ground state is in some doubt; see the notes after the results.", "structure": {"cell": {"a": 5.327, "c": 17.023}, "sites": [["Li", "6c", 0, 0, 0.1944], ["Ac", "3a", 0, 0, 0], ["Pu", "3b", 0, 0, 0.5], ["O", "18f", 0.0011, 0.3104, 0.5662]], "relaxed_in": "r²SCAN", "starting_structure": "a calculated one from the Alexandria database"}, "values": {"band_gap_eV": 3.37, "gap_type": "indirect", "least_direct_gap_eV": 3.43, "band_gap_with_spin_orbit_eV": null}, "ground_state": {"method": "r²SCAN", "program": "dft", "energy_above_hull_meV_per_atom": 11, "band_gap_eV": 2.18, "band_gap_with_spin_orbit_eV": 1.67, "magnetic_order": "antiferromagnetic"}, "notes_on_the_results": {"notes": ["HSE06 with spin–orbit coupling isn't set up here for magnets. The change that the coupling makes in r²SCAN would leave a gap of 2.86 eV, but what it does to this partly filled shell there needn't hold in HSE06.", "The remaining notes are on the crystal's structure and ground state.", "The ground state's moments on plutonium are the spins alone, without the orbital moments that spin–orbit coupling brings. The real moments on plutonium, and their order, may be quite different, or they may vanish."]}, "run_times": {"this_property": ["HSE06 single point with band energies, 2 runs (20 atoms, 32 k-points, bands at 3 k-points, spin-polarised): 4.2 to 4.9 min each on 32 vCPUs (Intel Xeon).", "PBEsol+U single point, 2 runs (20 atoms, 16 k-points, spin-polarised): 18 to 20 s each on 4 vCPUs (Intel Xeon).", "PBEsol+U search for the lowest filling of the orbitals (20 atoms, 16 k-points, spin-polarised, light settings): 38 s on 4 vCPUs (Intel Xeon).", "Together these used 4.9 vCPU-hours."]}}